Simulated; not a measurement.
{"formula": "Rb6MgCl8", "space_group": "Fm-3m", "property": "electric field gradients and quadrupole couplings", "method": {"name": "r²SCAN+rVV10", "program": "dft", "known_error": "In our tests on 74 crystals, 83 quadrupole couplings of various elements lay typically 10% from the measured ones, and within 25% four times in five, though small ones can be far off."}, "notes": ["The gradients are for atoms at rest. Vzz is the tensor's principal value of largest size. A coupling is the size of eQVzz/h, for the isotope's tabulated quadrupole moment Q (Stone, IAEA, INDC(NDS)-0833, 2021). A site's number counts its element's sites in the structure's order.", "The remaining notes are on the crystal's structure and ground state.", "The gap of a halide in r²SCAN+rVV10 is typically 25 to 35% too narrow, by our tests."], "structure": {"cell": {"a": 12.837}, "sites": [["Rb", "24d", 0, 0.25, 0.25], ["Mg", "4a", 0, 0, 0], ["Cl", "8c", 0.25, 0.25, 0.25], ["Cl", "24e", 0.1998, 0, 0]], "relaxed_in": "r²SCAN+rVV10", "starting_structure": "a calculated one, made by putting other elements into a structure from the Materials Project or the Crystallography Open Database and relaxing it with the learned potential PET-OMat"}, "values": {"sites": {"Rb": {"Vzz_1e21_V_per_m2": 4.4, "asymmetry": 0.62, "isotope": "87Rb", "quadrupole_coupling_size_MHz": 14.2, "highest_NQR_line_MHz": 7.53}, "Mg": {"Vzz_1e21_V_per_m2": 0.0}, "Cl1": {"Vzz_1e21_V_per_m2": 0.0}, "Cl2": {"Vzz_1e21_V_per_m2": 4.31, "asymmetry": 0.0, "Vzz_axis": "along ⟨100⟩ (towards a neighbouring Mg)", "isotope": "35Cl", "quadrupole_coupling_size_MHz": 8.51, "highest_NQR_line_MHz": 4.25}}}, "ground_state": {"method": "r²SCAN+rVV10", "program": "dft", "energy_above_hull_meV_per_atom": 39, "magnetic_order": "none"}, "notes_on_the_results": {"notes": ["By Löwdin's projections, Cl2's p orbital along the axis of Vzz holds 1.91 electrons, and the two across it 1.95 each on average. These counts move charge from anions to cations, so they compare only between sites with like neighbours, and to about 0.03 electron. In our tests an imbalance of under 0.2 electron followed the gradient poorly."]}, "run_times": {"this_property": ["r²SCAN+rVV10 single point with electric field gradients (15 atoms, 4×4×4 k-mesh): 16 s on 4 vCPUs (Intel Xeon).", "r²SCAN+rVV10 single point (15 atoms, 4×4×4 k-mesh): 21 s on 4 vCPUs (Intel Xeon).", "Together these used 2.5 vCPU-minutes."]}}